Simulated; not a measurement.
{"formula": "K2RhF6", "space_group": "P-3m1", "property": "magnetic ground state among collinear orders", "method": {"name": "r²SCAN", "program": "dft", "known_error": "On insulators without a U in our tests, it told rightly whether a magnet has a net moment or is an antiferromagnet in 124 of 135, missed measured ordered moments by 0.4 μB on average, and gave an order to 9 of 22 that really have none. Its competing phases and elements may have used one too. Put on one zero, their energies agreed within 0.13 meV per atom in nine of ten, but about one magnetic run in fifty ended in another state."}, "notes": ["The moments are spins alone, and a site's is that within a sphere whose radius is about 0.4 of its atom's shortest bond. That holds only a third to three quarters of a 4d or 5d ion's spin."], "caution": "Some of these results are doubtful; see the notes after them.", "structure": {"cell": {"a": 5.716, "c": 4.61}, "sites": [["K", "2d", "1/3", "2/3", 0.286], ["Rh", "1a", 0, 0, 0], ["F", "6i", 0.1618, 0.8382, 0.7707]], "relaxed_in": "r²SCAN", "starting_structure": "a calculated one from the Materials Project"}, "values": {"magnetic_order": "antiferromagnetic", "kind_of_order_is_decided_in_this_method": true, "net_moment_μB_per_formula_unit": 0.0, "site_moments_μB": {"Rh": [0.59, -0.59], "F": [0.04, -0.04]}, "list_of_orders": [{"order": "the ground state's order (spins opposed in all of the Rh–Rh pairs at 4.61 Å and none at 5.72 Å)", "energy_meV_per_magnetic_atom": -2.5}, {"order": "spins opposed in all of the Rh–Rh pairs at 4.61 Å and 2/3 at 5.72 Å", "energy_meV_per_magnetic_atom": -2.3}, {"order": "parallel spins", "energy_meV_per_magnetic_atom": 0}, {"order": "spins opposed in none of the Rh–Rh pairs at 4.61 Å and 2/3 at 5.72 Å", "energy_meV_per_magnetic_atom": 0.1}]}, "ground_state": {"method": "r²SCAN", "program": "dft", "energy_above_hull_meV_per_atom": 0}, "notes_on_the_results": {"notes": ["By their coarse meshes of k-points, the list's energies can be several meV off.", "In a separate calculation of its elastic constants at 0 K, a strain lowered the structure's energy, so it came out mechanically unstable. These values are for it undistorted.", "Learned potentials relaxed some other structures of this formula and put them higher, and DFT didn't calculate them, so one may still be lower.", "Spins are opposed in all of the Rh–Rh pairs at 4.61 Å and in none at 5.72 Å. The spins form alternating (001) layers, 4.6 Å apart.", "This is the lowest state found from five collinear starts. The list's distances and energies, per Rh, are from rougher runs with fewer k-points, on the structure relaxed from parallel spins. With the full k-points, and relaxed only where that promised a gain, this state lies 2.5 meV per Rh below parallel spins. Relaxing this order promised next to no gain, so its structure is the one to which the parallel start relaxed. The list leaves out the state without moments, which lies at +251.", "Without a U, the gap in r²SCAN of a compound with moments on an open d shell can be several times too narrow.", "The ground state leaves out spin–orbit coupling, which is strong on Rh, and can change or remove the moments, and with them the order and any gap."]}}